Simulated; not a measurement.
{"formula": "Ni3AuN", "space_group": "Pmmm", "property": "electric field gradients and quadrupole couplings", "method": {"name": "r²SCAN", "program": "our DFT code", "known_error": "These runs use's own PAW data, which differ from the ground state's."}, "notes": ["The gradients are for atoms at rest. Vzz is the tensor's principal value of largest size. A coupling is the size of eQVzz/h, for the isotope's tabulated quadrupole moment Q (Stone, IAEA, INDC(NDS)-0833, 2021). A site's number counts its element's sites in the structure's order.", "Spin–orbit coupling is left out, which can move the gradients at and beside Au. In our tests it moved some heavy elements' by next to nothing, and Bi's in Bi₂Se₃ by over half."], "caution": "Some of these results are doubtful; see the notes after them.", "structure": {"cell": {"a": 2.819, "b": 3.674, "c": 5.401}, "sites": [["Ni", "1a", 0, 0, 0], ["Ni", "2t", 0.5, 0.5, 0.2393], ["Au", "1c", 0, 0, 0.5], ["N", "1e", 0, 0.5, 0]], "relaxed_in": "r²SCAN", "starting_structure": "a calculated one from the Alexandria database"}, "values": {"sites": {"Ni1": {"Vzz_1e21_V_per_m2": 6.64, "asymmetry": 0.14, "isotope": "61Ni", "quadrupole_coupling_size_MHz": 26.0, "highest_NQR_line_MHz": 13.0}, "Ni2": {"Vzz_1e21_V_per_m2": -7.24, "asymmetry": 0.79, "isotope": "61Ni", "quadrupole_coupling_size_MHz": 28.3, "highest_NQR_line_MHz": 15.6}, "Au": {"Vzz_1e21_V_per_m2": -3.52, "asymmetry": 0.2, "Vzz_axis": "along a (towards a neighbouring Au)", "isotope": "197Au", "quadrupole_coupling_size_MHz": 46.6, "highest_NQR_line_MHz": 23.4}, "N": {"Vzz_1e21_V_per_m2": -3.43, "asymmetry": 0.16, "isotope": "14N", "quadrupole_coupling_size_MHz": 1.7, "highest_NQR_line_MHz": 1.34}}}, "ground_state": {"method": "r²SCAN", "program": "our DFT code", "energy_above_hull_meV_per_atom": 94, "magnetic_order": "none"}, "notes_on_the_results": {"notes": ["By Löwdin's projections in our DFT code, Au's d orbitals hold 9.74 electrons, and dxy + dx²−y² − (dxz + dyz)/2 − dz² is −0.01, with z along the axis of Vzz. These counts move charge from anions to cations, so they compare only between sites with like neighbours, and to about 0.03 electron. A positive imbalance makes Vzz more positive, but uneven p orbitals, which aren't counted, often outweigh it.", "The gradient at Au is less sure than the known error says. Those of linear gold(I) were 11 to 38% too small, and those of square-planar gold(III) up to 1.9 mm/s off, most of all where the measured one is near zero.", "The gradient at Ni1 and Ni2 is less sure than the known error says. In our repeats of gradients over 0.3 × 10²¹ V/m² that passed our other checks, our DFT code's and VASP's sizes differed by over a quarter at 17 of 48 sites of Ni, against 4% of the sites of most other elements.", "At Ni1, Ni2 and N, a coarser mesh of k-points may change the gradient by up to a quarter, or by 0.04 × 10²¹ V/m² where it is small.", "The remaining notes are on the crystal's structure and ground state.", "The crystal lies 94 meV per atom above another structure of this formula, one built by analogy with a form of Ni₃CuN, in space group Pm-3m."]}, "run_times": {"this_property": ["Our DFT code, r²SCAN single point with electric field gradients (5 atoms, 6,930 k-points): 44 s on 4 vCPUs (Intel Xeon).", "Our DFT code, r²SCAN single point with electric field gradients on a coarser k-mesh as a check (5 atoms, 3,300 k-points): 30 s on 4 vCPUs (Intel Xeon).", "Our DFT code, r²SCAN single point (5 atoms, 1,540 k-points): 39 s on 4 vCPUs (Intel Xeon).", "Together these used 7.5 vCPU-minutes."]}}